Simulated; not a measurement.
{"material": "amorphous Ta₅₀La₃₁Hf₁₉ oxide", "nominal_atomic_percent": {"Hf": 6.14, "La": 10.02, "O": 67.69, "Ta": 16.16}, "how_its_cells_were_made": "The learned potential PET-MAD-S 1.6 cooled 6 melts of about 99 atoms (starting temperature 4200 to 4500 K) at 93 to 99 K/ps, with its pressure corrected to DFT's, to 45% of their starting temperature, and then to 300 K in a few ps. VASP, in r²SCAN+rVV10 without spin, then relaxed each glass's atoms and volume at 0 K. Springs kept the hot anions from pairing. So fast a quench leaves more disorder than a real glass has, and the composition may really crystallise or unmix.", "cells": 6, "density": {"method": "The volume that VASP's r²SCAN+rVV10 gave after the learned potential's quench.", "known_error": "It was 4% from the measured density (root mean square) in 45 oxide glasses and dense films.", "g_per_cm3": 7.64}, "thermal_conductivity": {"method": "Calculated by the harmonic theory of Allen and Feldman, in r²SCAN+rVV10 without spin, by our plane-wave PAW DFT code. That relaxed each cell's atoms again at its volume, to 0.003 eV/Å, and found its force constants by perturbation theory, at 500 eV and Γ. They were interpolated to 4×4×4 wavevectors, with the long-ranged forces of the Born charges. A mode's diffusivity sums its couplings to the others by the heat flux, and we gave that sum's delta function a Gaussian's standard deviation of 1 to 1.1 meV, which is four spacings of the lower half of the modes. The modes have Bose–Einstein statistics, and the structure is frozen at every temperature. Anharmonicity, the long free paths of sound waves, any electrons' heat and a film's interfaces are left out.", "known_error": "It usually reads low, and it failed its check on films. For about 55 bulk oxide glasses at room temperature, it gave a median 0.8 of the measured value, and 0.65 to 1.1 for eight in ten. About a quarter of those were measured as diffusivities, which we multiplied by our own heat capacities. For 19 oxide and nitride films the median was 0.8 too, but that range was 0.5 to 1.6, and it predicted the changes between one laboratory's films no better than assuming none. In–Zn and In–Ga–Zn oxides read 0.45 to 0.75, and no oxide of Hf or Zr could be checked. Other temperatures are nearly unchecked, and the cold values can be much lower still, as Si₃N₄'s was at 100 K.", "numerical_tests": "In tests on three to fourteen oxide cells each, other k-points, a higher cutoff or HSE06 moved the value at 300 K by under 2%. Twice the atoms moved Al₂O₃'s by 2%, and SiO₂'s by −1 ± 8%. VASP's force constants, with our own sum, agreed within 3% in two cells.", "cautions": ["Some of these results are doubtful; see the notes after them."], "at_300_k_w_per_m_k": 0.687, "its_standard_error_over_the_cells": 0.01, "by_cell_at_300_k_w_per_m_k": {"1": 0.719, "2": 0.678, "3": 0.658, "4": 0.64, "5": 0.724, "6": 0.702}, "thermal_diffusivity_at_300_k_mm2_per_s": 0.305, "by_temperature_w_per_m_k": {"100 K": 0.367, "150 K": 0.487, "200 K": 0.575, "250 K": 0.64, "300 K": 0.687, "400 K": 0.747, "500 K": 0.781, "600 K": 0.801}, "notes_on_the_results": {"cautions": ["In cell 3, some interpolated modes away from Γ are imaginary, and are left out."]}}, "minimum_thermal_conductivity": {"method": "Cahill and Pohl's formula, for comparison, with the speeds of sound from Voigt's averages of VASP's r²SCAN+rVV10 elastic constants. For those a learned potential proposed how the ions follow a strain.", "known_error": "For about 75 oxides and nitrides, the value at 300 K was a median 1.0 times the measured one, and 0.7 to 1.6 for eight in ten. Such cells' Young's moduli average about a fifth under the measured ones, so the speeds are probably a tenth low.", "longitudinal_and_transverse_speeds_km_per_s": [4.25, 2.18], "at_300_k_w_per_m_k": 0.76, "at_high_temperature_w_per_m_k": 0.82}, "thermodynamics": {"method": "Our harmonic sums over the same r²SCAN+rVV10 modes of our DFT code, at constant volume.", "known_error": "They weren't checked against measurements. They leave out anharmonicity, expansion, the glass transition and the configurational entropy.", "heat_capacity_j_per_g_k": {"100 K": 0.135, "150 K": 0.193, "200 K": 0.237, "250 K": 0.27, "300 K": 0.294, "400 K": 0.326, "500 K": 0.344, "600 K": 0.355}, "vibrational_entropy_at_300_k_j_per_k_and_mole_of_atoms": 21.9, "zero_point_energy_mev_per_atom": 65.8}, "vibrations": {"method": "Our sums over the same harmonic r²SCAN+rVV10 modes and Allen–Feldman diffusivities of our DFT code, with the cells pooled. A participation ratio is 1 where all atoms share a mode's energy equally.", "known_error": "They weren't checked against measurements. In four cells of various glasses, VASP's wavenumbers agreed within about 5 cm⁻¹ (root mean square). So small a cell describes the lowest band poorly, and overstates a localised mode's participation ratio.", "columns": ["per cent of the modes", "their mean diffusivity in mm²/s", "per cent of the conductivity at 300 K", "their mean participation ratio at Γ", "per cent of the infrared intensity at Γ, by the Born charges of every cell"], "by_wavenumber_per_cm": {"0 to 50": [2.9, 0.682, 8.3, 0.2, 0.2], "50 to 100": [9.7, 0.424, 17.4, 0.25, 1.1], "100 to 150": [10.5, 0.355, 15.5, 0.29, 2.5], "150 to 200": [9.7, 0.272, 10.6, 0.35, 4.0], "200 to 250": [8.4, 0.222, 7.2, 0.36, 6.0], "250 to 300": [7.5, 0.255, 7.1, 0.36, 8.6], "300 to 350": [7.0, 0.282, 7.0, 0.33, 12.9], "350 to 400": [6.7, 0.275, 6.0, 0.32, 9.4], "400 to 450": [5.8, 0.253, 4.5, 0.29, 7.8], "450 to 500": [5.4, 0.228, 3.5, 0.23, 7.2], "500 to 550": [4.4, 0.225, 2.5, 0.21, 8.8], "550 to 600": [4.5, 0.259, 2.7, 0.19, 7.3], "600 to 650": [4.3, 0.276, 2.5, 0.21, 7.0], "650 to 700": [3.3, 0.307, 1.9, 0.21, 7.2], "700 to 750": [2.5, 0.312, 1.3, 0.2, 3.7], "750 to 800": [2.2, 0.293, 1.0, 0.21, 2.4], "800 to 850": [2.3, 0.174, 0.5, 0.15, 1.8], "850 to 900": [2.0, 0.086, 0.2, 0.09, 1.4], "900 to 950": [0.7, 0.037, 0.0, 0.04, 0.5], "950 to 1000": [0.2, 0.019, 0.0, 0.03, 0.2]}}, "dielectric_response": {"method": "Perturbation theory in r²SCAN+rVV10 by our DFT code, on a shifted 2×2×2 mesh, with the ions' part from the harmonic modes at Γ. One soft mode can dominate that part in a cell, so these are medians over every cell.", "known_error": "These weren't themselves checked against measurements. In 356 oxide cells both constants were a median 2% above those of a method in VASP, whose static constant erred by about 25% against measured oxides. That one was 1.6 to 1.8 times too high for five of nine films with much La or Zr, and only 0.4 to 0.6 of the four highest measured constants, those of Nb₂O₅, SrTa₂O₆, LaLuO₃ and a bismuth borate.", "electronic_dielectric_constant": 4.21, "static_dielectric_constant": 20.4, "mean_born_charges_e": {"Hf": 5.04, "La": 4.37, "O": -2.45, "Ta": 5.62}}, "run_times": ["r²SCAN+rVV10 relaxation, perturbation theory with a field and Allen–Feldman sums in our DFT code, 6 runs (99 atoms): 634 to 728 s each on 16 vCPUs (AMD EPYC)."]}